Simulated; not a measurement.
{"formula": "ZrS2", "space_group": "P-3m1", "property": "electric field gradients and quadrupole couplings", "method": {"name": "r²SCAN+rVV10", "program": "dft", "known_error": "In our tests on 74 crystals, 83 quadrupole couplings of various elements lay typically 10% from the measured ones, and within 25% four times in five, though small ones can be far off."}, "notes": ["The gradients are for atoms at rest. Vzz is the tensor's principal value of largest size. A coupling is the size of eQVzz/h, for the isotope's tabulated quadrupole moment Q (Stone, IAEA, INDC(NDS)-0833, 2021).", "The remaining notes are on the crystal's structure and ground state.", "A crystal with this formula and space group has been made, but this one began from another, predicted structure, and needn't have the same arrangement of atoms.", "The gap in r²SCAN+rVV10 is typically 20 to 30% too narrow, by our tests."], "structure": {"cell": {"a": 3.674, "c": 5.862}, "sites": [["Zr", "1a", 0, 0, 0], ["S", "2d", "1/3", "2/3", 0.2461]], "relaxed_in": "r²SCAN+rVV10", "starting_structure": "a guess, made by putting other elements into another crystal's structure, and relaxing or resizing it with learned potentials"}, "values": {"sites": {"Zr": {"Vzz_1e21_V_per_m2": -0.56, "asymmetry": 0.0, "isotope": "91Zr", "quadrupole_coupling_size_MHz": 2.38, "highest_NQR_line_MHz": 0.715}, "S": {"Vzz_1e21_V_per_m2": -0.089, "asymmetry": 0.0, "Vzz_axis": "along c", "isotope": "33S", "quadrupole_coupling_size_MHz": 0.149, "highest_NQR_line_MHz": 0.075}}}, "ground_state": {"method": "r²SCAN+rVV10", "program": "dft", "energy_above_hull_meV_per_atom": 0, "magnetic_order": "none"}, "notes_on_the_results": {"notes": ["By Löwdin's projections, S's p orbital along the axis of Vzz holds 1.56 electrons, and the two across it 1.54 each on average. These counts move charge from anions to cations, so they compare only between sites with like neighbours, and to about 0.03 electron. In our tests an imbalance of under 0.2 electron followed the gradient poorly.", "The remaining notes are on the crystal's structure and ground state.", "The crystal's relaxation began in space group P-3m1 with 9 atoms in the primitive cell, and ended within 0.03 Å of a smaller cell in that group."]}, "run_times": {"this_property": ["r²SCAN+rVV10 single point with electric field gradients (3 atoms, 700 k-points): 4 s on 4 vCPUs (AMD EPYC).", "r²SCAN+rVV10 single point (3 atoms, 700 k-points): 4 s on 4 vCPUs (AMD EPYC).", "Together these used 32 vCPU-seconds."]}}